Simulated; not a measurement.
{"formula": "ZrSnSe3S", "space_group": "Pmn2_1", "property": "Mössbauer parameters", "of": {"nucleus": "119Sn"}, "method": {"name": "r²SCAN+rVV10", "program": "dft", "known_error": "In our tests its isomer shifts missed 27 measured ones by 0.12 mm/s on average, and its splittings were typically a quarter off, and too large for tin(II)."}, "notes": ["The parameters are for atoms at rest. Velocities are for the γ ray of 23.87 keV. The splitting has the sign of eQVzz, for the excited level's tabulated quadrupole moment Q of −132 mb (Stone, IAEA, INDC(NDS)-0833, 2021).", "The isomer shift is against CaSnO₃ or SnO₂, from the density at the nucleus by a straight line that is fitted to the measured shifts of 27 sites. How well it ranks similar crystals hasn't been tested.", "Spin–orbit coupling is left out, which can move the gradients at and beside Sn. In our tests it moved some heavy elements' by next to nothing, and Bi's in Bi₂Se₃ by over half."], "caution": "The crystal's structure or ground state is in some doubt; see the notes after the results.", "structure": {"cell": {"a": 3.768, "b": 6.599, "c": 12.438}, "sites": [["Zr", "2a", 0, 0.0657, 0], ["Sn", "2a", 0, 0.4222, 0.4781], ["Se", "2a", 0, 0.0762, 0.3625], ["Se", "2a", 0, 0.3994, 0.8596], ["Se", "2a", 0, 0.7517, 0.617], ["S", "2a", 0, 0.7301, 0.1001]], "relaxed_in": "r²SCAN+rVV10", "starting_structure": "a calculated one from the Open Quantum Materials Database"}, "values": {"sites": {"Sn": {"isomer_shift_mm_per_s": 1.34, "quadrupole_splitting_mm_per_s": -0.26, "Vzz_1e21_V_per_m2": 3.05, "asymmetry": 0.28, "Vzz_axis": "at 74° to its shortest bond (to S)"}}}, "ground_state": {"method": "r²SCAN+rVV10", "program": "dft", "energy_above_hull_meV_per_atom": 96, "magnetic_order": "none"}, "notes_on_the_results": {"notes": ["By Löwdin's projections, Sn's valence shell holds 1.23 s and 2.03 p electrons, of which the p orbital along the axis of Vzz holds 0.68 electrons, and the two across it 0.67 each on average. These counts move charge from anions to cations, so they compare only between sites with like neighbours, and to about 0.03 electron. In our tests an imbalance of under 0.2 electron followed the gradient poorly. In a few test crystals an s electron was worth about +3.6 mm/s of shift, and a p electron −0.4.", "The remaining notes are on the crystal's structure and ground state.", "The ground state's bands, in r²SCAN+rVV10, touch or overlap only slightly, and that functional can close a real gap.", "Spin–orbit coupling takes the ground state's density of states at the Fermi level from 0.11 to 0.13 per eV per atom."]}, "run_times": {"this_property": ["r²SCAN+rVV10 single point with electric field gradients, 2 runs (12 atoms): 25 s (300 k-points) and 34 s (616 k-points) on 16 vCPUs (Intel Xeon).", "r²SCAN+rVV10 single point (12 atoms, 300 k-points): 31 s on 16 vCPUs (Intel Xeon).", "Together these used 24 vCPU-minutes."]}}